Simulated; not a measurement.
{"formula": "SnS2", "space_group": "P-3m1", "property": "an insulator's gap by GW with its levels iterated, and r²SCAN's screening held", "method": {"name": "evGW₀, starting from the crystal as relaxed in r²SCAN+rVV10", "program": "VASP 6.6.1; our DFT code", "as_run": ["evGW₀, by VASP on top of our DFT code's G₀W₀, on the structure that r²SCAN+rVV10 relaxed in our DFT code, without spin–orbit coupling or phonons. The levels in G are iterated, while the orbitals and the screening stay r²SCAN's."], "by_quantity": ["band gap, least direct gap: evGW₀"], "in_general": "The quasiparticle levels are put back into the Green's function until they reproduce themselves, while the orbitals and the screening stay r²SCAN's. That suits s and p semiconductors, and fails where r²SCAN's bands are poor. Spin–orbit coupling and phonons are left out. On nine simple solids it missed measured gaps, with phonons' effect removed, by 0.1 eV on average and 0.4 at worst. Our DFT code calculates the first step and VASP the further cycles. Our own scripts extrapolate the first step in plane waves and k-points, add the cycles' change, and interpolate onto denser bands."}, "notes": ["evGW₀, by VASP on top of our DFT code's G₀W₀, on the structure that r²SCAN+rVV10 relaxed in our DFT code, without spin–orbit coupling or phonons. The levels in G are iterated, while the orbitals and the screening stay r²SCAN's.", "Spin–orbit coupling on Sn can narrow the gap by tenths of an eV or more where its p or d states form a band edge, above all a degenerate one."], "values": {"band_gap_by_evGW₀_in_eV": 2.69, "least_direct_gap_by_evGW₀_in_eV": 3.09}, "structure": {"cell": {"a": 3.661, "c": 5.965}, "sites": [["Sn", "1a", 0, 0, 0], ["S", "2d", "1/3", "2/3", 0.2455]], "relaxed_in": "r²SCAN+rVV10", "starting_structure": "a measured one from the Crystallography Open Database"}, "notes_on_the_results": {"notes": ["Band gap by evGW₀: 2.69 eV, indirect, from a point near k = (0.09, 0.09, 0) to a point near k = (0, 0.47, 0.31). The least direct gap is 3.09 eV, at a point near k = (0, 0.46, 0.24). Here k is in the reciprocal axes of the conventional cell.", "Between the two edge states r²SCAN gives a gap of 1.82 eV, one step of GW from it gives 2.59 and evGW₀ gives 2.69.", "One step keeps only the share Z of the correction, 0.75 at the top and 0.79 at the bottom, and iterating the levels restores part of the rest.", "Convergence: the first step is our DFT code's, extrapolated in its k-mesh and basis, with a remainder that is fitted to higher cutoffs in small cells. What the cycles add to it is VASP's, on 64 k-points with the screening cut off at 100 eV. The numerical error is about ±0.09 eV, its largest part from the first step's extrapolations."], "on_the_method": {"caveats": ["The numerical error is about ±0.09 eV, its largest part from the first step's extrapolations."], "uncertainty_of_the_calculation": {"band gap": "0.09 eV"}}}, "run_times": {"this_calculation": ["Our DFT code, G₀W₀@r²SCAN quasiparticle energies with their ground state, 6 runs (3 atoms): from 3 s (9 k-points, 170 bands, 100 eV screening cutoff) to 1.9 min (9 k-points, 1,275 bands, 400 eV screening cutoff) on 4 vCPUs (AMD EPYC), summing to 4.0 min.", "Our DFT code, r²SCAN+rVV10 single point with band energies (3 atoms, 196 k-points, bands at 28 k-points): 2 s on 4 vCPUs (AMD EPYC)."]}}